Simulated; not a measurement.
{"formula": "Ge3TeSe2", "space_group": "P3m1", "property": "point defect", "of": {"defect": "Se vacancy", "site": ["Se", "1c", "2/3", "1/3", 0.1246]}, "method": {"name": "DD-RSH-CAM supercell at one k-point, with the atoms held where r²SCAN+rVV10 left them after a search in PBEsol, and corrected for its size", "program": "VASP 6.6.1, with our DFT code for the band gap and the permittivities, and pydefect 0.10.1 for the correction", "known_error": "Seven anion vacancies' levels were 0.2 eV from measured ones on average."}, "notes": ["The remaining notes are on the crystal's structure and ground state.", "Without spin–orbit coupling, a narrow gap in r²SCAN+rVV10 of a compound of Sb, Te, Hg or Tl can be too wide as well as too narrow.", "With spin–orbit coupling a gap in r²SCAN+rVV10 is usually too narrow, so it needn't be nearer the real one than the gap without."], "caution": "Some of these results are doubtful; see the notes after them.", "values": {"host_band_gap_eV": 0.55, "stable_charges": [2, 0], "further_charges_may_be_stable": true, "transition_levels": [{"charges": "+2/0", "above_valence_band_eV": 0.42, "below_conduction_band_eV": 0.13}]}, "structure": {"cell": {"a": 4.007, "c": 10.456}, "sites": [["Ge", "1a", 0, 0, 0], ["Ge", "1b", "1/3", "2/3", 0.323], ["Ge", "1c", "2/3", "1/3", 0.6801], ["Te", "1a", 0, 0, 0.4702], ["Se", "1b", "1/3", "2/3", 0.8038], ["Se", "1c", "2/3", "1/3", 0.1246]], "relaxed_in": "r²SCAN+rVV10", "starting_structure": "a calculated one from the Open Quantum Materials Database"}, "ground_state": {"method": "r²SCAN+rVV10", "program": "our DFT code", "energy_above_hull_meV_per_atom": 55, "magnetic_order": "none"}, "notes_on_the_results": {"notes": ["Charges from +2 to 0 were calculated, in a supercell of 54 atoms whose images lie 12.0 Å apart. There, at one mean-value k-point, away from Γ, VASP relaxed eight defect structures with PBEsol, and then, with r²SCAN+rVV10, the best at each charge that the defect held. A relaxation stops, often at its first step in the second functional, once it is predicted to gain under 4 meV more in the first or 8 meV in the second, and that gain is counted. One that runs out of steps may have up to 50 meV left. The size correction (after Kumagai and Oba) uses a static permittivity of 35 to 99 by axis. Of two sites it is on the one that is lowest at a charge of +2, by 0.32 eV in PBEsol. Its other charges were started only there, and on another site its levels may differ.", "VASP then ran DD-RSH-CAM on three of the defect's structures and on the perfect cell, with the atoms held. Those are the states that were stable in r²SCAN or might become so, and the hybrid hasn't tested any other charge. The valence-band top is the perfect cell's highest level, moved by r²SCAN's step from its k-point to the true top, and the gap of 0.6 eV is DD-RSH-CAM's by our DFT code. These values leave out spin–orbit coupling, which narrows the ground state's gap by 0.12 eV. DD-RSH-CAM's share of exact exchange falls from 100% at short range to 3% at long range, which is the inverse of the crystal's electronic permittivity, and is half way between at 0.4 Å.", "As the Fermi level rises through the gap, the defect's charge seems to go from +2 to 0. (+2/0) lies 0.42 eV above the valence-band top and 0.13 eV below the conduction-band bottom. It takes more than one electron at once (negative U), and there the charge +1 lies 0.12 eV higher by a hydrogen-like estimate. No negative state was found to be stable in the gap.", "Counting from the valence-band top, the study from r²SCAN+rVV10's energies, in HSE06's gap of 0.7 eV, has (+2/0) at 0.34 eV. That puts (+2/0) 0.35 eV below HSE06's conduction-band bottom.", "At a charge of +2, its 6 nearest Ge (at first 2.66 to 3.11 Å away) move by up to 0.3 Å outwards and 0.1 Å inwards. At a charge of 0, its 6 nearest Ge (at first 2.66 to 3.11 Å away) move by up to 0.2 Å outwards and 0.5 Å inwards.", "No run was made at a negative charge, since the search stops where PBEsol shows no level of the defect's own for more electrons, so such a state isn't ruled out.", "The study in r²SCAN has these doubts, which the hybrid hasn't tested. With the Fermi level at the conduction-band bottom, Te on Se's site and a distant vacancy of Te together cost 2.3 eV less, so there this vacancy may turn into such a pair. A separate search, for the crystal's doping limits, found this defect lower, with a formation energy at the valence-band top of 1.51 eV at a charge of −2 and 1.99 eV at −3, though perhaps on another site. So a stable charge or a level may be missing or wrong here."]}, "run_times": {"this_property": ["Our DFT code, r²SCAN DFPT permittivity and Born charges with their ground state (6 atoms, 243 k-points, 1,125-point k-mesh for the density and further k-points of its own for the field's response): 4.5 min on 4 vCPUs (AMD EPYC).", "Our DFT code, RPA@r²SCAN dielectric matrix at one q-point with its ground state (6 atoms, 4 k-points, 1,305 empty bands, 150 eV screening cutoff): 11 s on 16 vCPUs (AMD EPYC).", "Our DFT code, DD-RSH-CAM single point (6 atoms, 144 k-points): 50 s on 16 vCPUs (AMD EPYC).", "Our DFT code, DD-RSH-CAM's screened stand-in single point with band energies, 2 runs (6 atoms, 144 k-points): 65 s (bands at 1 k-point) and 1.9 min (bands at 5 k-points) on 16 vCPUs (AMD EPYC).", "Our DFT code, r²SCAN single point, 2 runs (6 atoms): 5 s (72 k-points) and 8 s (243 k-points) on 4 vCPUs.", "Our DFT code, r²SCAN single point with band energies (6 atoms, 192 k-points, bands at 124 k-points): 11 s on 16 vCPUs (Intel Xeon).", "Our DFT code, r²SCAN single point with band energies, 2 runs (6 atoms, 192 k-points): 6 s (bands at 15 k-points) and 14 s (bands at 39 k-points) on 4 vCPUs.", "Our DFT code, HSE06 single point with band energies, 2 runs (6 atoms, 144 k-points): 58 s (bands at 1 k-point) and 1.9 min (bands at 5 k-points) on 16 vCPUs.", "Our DFT code, r²SCAN single point with band energies (6 atoms, 144 k-points, bands at 4 k-points): 9 s on 4 vCPUs (Intel Xeon Platinum 8488C).", "Our DFT code, r²SCAN DFPT Γ-point phonons, permittivity and Born charges with their ground state (6 atoms, 243 k-points, 1,125-point k-mesh for the density and further k-points of its own for the field's response): 12 min on 4 vCPUs (Intel Xeon Platinum 8488C).", "pydefect, finite-size charge corrections, 9 runs: 2 to 3 s each on 4 vCPUs, summing to 22 s.", "Its runs, timed or not, include those on the perfect crystal, and the semilocal search for the defect's structures."]}}